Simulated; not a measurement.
{"formula": "EuPb2Bi", "space_group": "P4/mmm", "property": "orbital make-up of the electronic states", "method": {"name": "r²SCAN+rVV10, with Löwdin's projections of the states", "program": "our DFT code", "known_error": "In our tests on 61 crystals, our DFT code and VASP agreed within 0.05 eV on a centre and 1 point on a share nine times in ten, but another choice of orbitals often changes a share by 10 to 60% of itself, and typically moves a centre by 0.1 eV, or by 0.3 for an early metal's d and 0.7 for a metal's p."}, "notes": ["Our DFT code projects the states on free atoms' orbitals, made orthogonal by Löwdin's method, and our own script averages over energy, so counts and shares are approximate.", "A shell's centre is the mean energy of the middle 80% of its filled states, over all its element's atoms, and its marks are the means around their 10% and 90% points. Its count includes its share of the bonds, so a formally empty shell has one too.", "Energies are from the Fermi level, and states are counted down to −12 eV, or −17 for Eu 5d, Pb 6s, Pb 6p, Bi 6s and Bi 6p. A shell may have gaps between its marks, so its centre is a mean and needn't be a level. Weight in a distant band can pull a mark far out, and the centre too.", "Densities of states are of both spins, and are converged to about 5%, except beside narrow peaks and in dips. Those at the Fermi level are averaged over about 0.1 eV, so beside a steep edge they take in its tail.", "The rest of the states lies in shells that aren't named, such as most elements' outer s, or in no orbital, as between the atoms. Most metals' empty p shells aren't projected on, so their neighbours' counts and shares take in part of that weight.", "The d shell of Eu is wide enough to take in part of the neighbours' states, so its weight in the filled states and at the Fermi level can be too high.", "These states are calculated without spin–orbit coupling, which would split Bi 6p, Eu 4f and Pb 6p.", "The remaining notes are on the crystal's structure and ground state.", "r²SCAN puts Eu's filled 4f levels too high, which narrows the gap of a compound of divalent Eu or closes it, and its volume can be 5% too small."], "caution": "The crystal's structure or ground state is in some doubt; see the notes after the results.", "values": {"filled_shells": {"Eu 5d": {"electrons_per_atom": 1.8, "centre_eV": null, "lower_mark_eV": null, "upper_mark_eV": -0.5}, "Eu 4f": {"electrons_per_atom": 6.8, "centre_eV": -0.59, "lower_mark_eV": -0.7, "upper_mark_eV": -0.5}, "Pb 6s": {"electrons_per_atom": 1.7, "centre_eV": -8.47, "lower_mark_eV": -10.3, "upper_mark_eV": -4.0}, "Pb 6p": {"electrons_per_atom": 2.3, "centre_eV": -2.55, "lower_mark_eV": null, "upper_mark_eV": -0.5}, "Bi 6s": {"electrons_per_atom": 1.7, "centre_eV": -10.94, "lower_mark_eV": -11.9, "upper_mark_eV": -6.7}, "Bi 6p": {"electrons_per_atom": 3.2, "centre_eV": -2.56, "lower_mark_eV": -5.4, "upper_mark_eV": -0.9}}, "states_at_the_fermi_level_per_eV_per_atom": 0.63, "mean_states_per_eV_per_atom_in_ranges_from_the_fermi_level": {"−1.5 to 0 eV": 1.56, "−0.3 to 0 eV": 0.61, "0 to 0.3 eV": 0.57, "0 to 1.5 eV": 0.55}, "shares_at_the_fermi_level_percent": {"Pb 6p": 45, "Eu 5d": 17, "Eu 4f": 15, "Bi 6p": 13, "Pb 6s": 4, "Bi 6s": 3, "the rest": 3}, "states_at_the_fermi_level_per_eV_per_atom_of_its_element": {"Eu 5d": 0.42, "Eu 4f": 0.38, "Pb 6s": 0.049, "Pb 6p": 0.57, "Bi 6s": 0.067, "Bi 6p": 0.34}}, "structure": {"cell": {"a": 4.835, "c": 5.107}, "sites": [["Eu", "1a", 0, 0, 0], ["Pb", "2e", 0, 0.5, 0.5], ["Bi", "1c", 0.5, 0.5, 0]], "relaxed_in": "r²SCAN+rVV10", "starting_structure": "a calculated one from the Alexandria database"}, "ground_state": {"method": "r²SCAN+rVV10", "program": "our DFT code", "energy_above_hull_meV_per_atom": 12, "magnetic_order": "antiferromagnetic"}, "notes_on_the_results": {"notes": ["Part of Eu 5d lies far down, among the s bands, which pull its lower mark down to −10.0 eV, and can pull its centre too, which comes out at −3.48 eV, so neither is given as a value.", "Part of Pb 6p lies far down, among the s bands, which pull its lower mark down to −7.3 eV, so that isn't given as a value.", "Within 1.5 eV of the Fermi level the density of states, per eV and atom and averaged over about 0.1 eV, is highest (6.97) at −0.60 eV. It stays above half of that from −0.72 to −0.48 eV. Within 1.5 eV of the Fermi level it is lowest (0.43) at the lower end of that range.", "The remaining notes are on the crystal's structure and ground state.", "r²SCAN+rVV10 can choose the wrong magnetic order in a metal."]}, "run_times": {"this_property": ["Our DFT code, r²SCAN+rVV10 single point with density of states (8 atoms, 256 k-points, 1,372-point k-mesh for the density of states, spin-polarised): 49 s on 16 vCPUs (Intel Xeon)."]}}